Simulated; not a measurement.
{"formula": "Ba3Fe2TiO9", "space_group": "P6_3mc", "property": "infrared spectrum", "method": {"name": "r²SCAN+U (U = 2.5 eV on Fe and 1.4 eV on Ti), from the harmonic vibrations at Γ and the Born charges, with those charges from Berry phases, and with the electronic permittivity in HSE06", "program": "dft", "known_error": "In our tests of r²SCAN on 200 measured infrared and Raman lines of 41 crystals, half of the frequencies were within 1.6% and nine in ten within 7%, soft ones worst, but no intensity was compared with a measurement; none of those tests was on a magnet."}, "notes": ["In our tests HSE06's electronic permittivity was 5% below the measured one in MnO, and 7 to 25% below PBEsol+U's in four oxides.", "By symmetry, the optical modes are 15E2, seen in Raman spectra alone; 11A1 + 14E1, seen in both Raman and infrared spectra; and 3A2 + 12B1 + 3B2, seen in neither.", "Only a few kinds of bond are examined in naming a mode's motion, so it may also stretch others.", "The lines are at their harmonic, transverse frequencies. Stability away from Γ wasn't calculated. Intensities are areas, averaged over directions and for a mole of the formula as it's written. A relative one has the largest as 100, and is null where symmetry forbids the line. Brackets give the direction of the field that is absorbed. Only the main shares of the kinetic energy are given.", "The remaining notes are on the crystal's structure and ground state.", "In our tests on oxides, the gap in r²SCAN with a U missed measured ones by 0.5 eV on average, and was about as often too wide as too narrow.", "r²SCAN+U can choose the wrong magnetic order, or give one to a crystal that really has none."], "caution": "Some of these results are doubtful; see the notes after them.", "structure": {"cell": {"a": 5.699, "c": 13.914}, "sites": [["Ba", "2a", 0, 0, 0], ["Ba", "2b", "1/3", "2/3", 0.1519], ["Ba", "2b", "1/3", "2/3", 0.8338], ["Fe", "2a", 0, 0, 0.247], ["Fe", "2b", "1/3", "2/3", 0.5906], ["Ti", "2b", "1/3", "2/3", 0.3972], ["O", "6c", 0.1672, 0.8328, 0.3314], ["O", "6c", 0.1723, 0.8277, 0.6662], ["O", "6c", 0.48, 0.52, 0.5038]], "relaxed_in": "r²SCAN+U (U = 2.5 eV on Fe and 1.4 eV on Ti)", "starting_structure": "a calculated one from the Materials Project"}, "values": {"infrared_active_lines": 25, "strongest_line_cm-1": 209, "its_intensity_km_per_mol": 4459, "total_intensity_km_per_mol": 18607, "highest_polar_longitudinal_frequency_cm-1": 775, "lines": [{"frequency_cm-1": 66, "symmetry": "E2", "relative_intensity": null, "raman_active": true, "kinetic_energy": "Ba 61%, Fe 21%"}, {"frequency_cm-1": 72, "symmetry": "E2", "relative_intensity": null, "raman_active": true, "kinetic_energy": "Ba 77%"}, {"frequency_cm-1": 93, "symmetry": "B1", "relative_intensity": null, "raman_active": false, "kinetic_energy": "Ba 97%"}, {"frequency_cm-1": 101, "symmetry": "A1 (∥ c)", "relative_intensity": 0, "raman_active": true, "kinetic_energy": "Ba 94%"}, {"frequency_cm-1": 104, "symmetry": "B1", "relative_intensity": null, "raman_active": false, "kinetic_energy": "Ba 98%"}, {"frequency_cm-1": 105, "symmetry": "E1 (⊥ c)", "relative_intensity": 0, "raman_active": true, "kinetic_energy": "Ba 82%"}, {"frequency_cm-1": 113, "symmetry": "A1 (∥ c)", "relative_intensity": 0, "raman_active": true, "kinetic_energy": "Ba 96%"}, {"frequency_cm-1": 117, "symmetry": "E1 (⊥ c)", "relative_intensity": 0, "raman_active": true, "kinetic_energy": "Ba 96%"}, {"frequency_cm-1": 122, "symmetry": "B1", "relative_intensity": null, "raman_active": false, "kinetic_energy": "Ba 99%"}, {"frequency_cm-1": 126, "symmetry": "E2", "relative_intensity": null, "raman_active": true, "kinetic_energy": "Ba 99%"}, {"frequency_cm-1": 145, "symmetry": "A1 (∥ c)", "relative_intensity": 7, "raman_active": true, "kinetic_energy": "Ba 46%, O 26%, Fe 19%"}, {"frequency_cm-1": 158, "symmetry": "E1 (⊥ c)", "relative_intensity": 24, "raman_active": true, "kinetic_energy": "Ba 41%, O 34%, Fe 22%"}, {"frequency_cm-1": 160, "symmetry": "E1 (⊥ c)", "relative_intensity": 2, "raman_active": true, "kinetic_energy": "O 73%, Ba 18%"}, {"frequency_cm-1": 160, "symmetry": "E2", "relative_intensity": null, "raman_active": true, "kinetic_energy": "Ba 38%, Fe 35%, O 20%"}, {"frequency_cm-1": 163, "symmetry": "A2", "relative_intensity": null, "raman_active": false, "kinetic_energy": "O 100%"}, {"frequency_cm-1": 172, "symmetry": "E2", "relative_intensity": null, "raman_active": true, "kinetic_energy": "O 57%, Ba 20%"}, {"frequency_cm-1": 187, "symmetry": "B2", "relative_intensity": null, "raman_active": false, "kinetic_energy": "O 100%"}, {"frequency_cm-1": 194, "symmetry": "E2", "relative_intensity": null, "raman_active": true, "kinetic_energy": "O 73%, Fe 26%", "motion": "stretches Fe–O"}, {"frequency_cm-1": 199, "symmetry": "B1", "relative_intensity": null, "raman_active": false, "kinetic_energy": "O 34%, Ti 33%, Fe 30%"}, {"frequency_cm-1": 207, "symmetry": "B2", "relative_intensity": null, "raman_active": false, "kinetic_energy": "O 100%"}, {"frequency_cm-1": 209, "symmetry": "E1 (⊥ c)", "relative_intensity": 100, "raman_active": true, "kinetic_energy": "Fe 59%, O 37%", "motion": "stretches Fe–O"}, {"frequency_cm-1": 210, "symmetry": "B1", "relative_intensity": null, "raman_active": false, "kinetic_energy": "Fe 75%, O 24%"}, {"frequency_cm-1": 215, "symmetry": "E2", "relative_intensity": null, "raman_active": true, "kinetic_energy": "O 88%"}, {"frequency_cm-1": 231, "symmetry": "A1 (∥ c)", "relative_intensity": 81, "raman_active": true, "kinetic_energy": "Fe 60%, O 33%", "motion": "stretches Fe–O"}, {"frequency_cm-1": 231, "symmetry": "E1 (⊥ c)", "relative_intensity": 1, "raman_active": true, "kinetic_energy": "O 83%"}, {"frequency_cm-1": 233, "symmetry": "A2", "relative_intensity": null, "raman_active": false, "kinetic_energy": "O 100%"}, {"frequency_cm-1": 268, "symmetry": "A2", "relative_intensity": null, "raman_active": false, "kinetic_energy": "O 100%"}, {"frequency_cm-1": 274, "symmetry": "B2", "relative_intensity": null, "raman_active": false, "kinetic_energy": "O 100%"}, {"frequency_cm-1": 275, "symmetry": "E1 (⊥ c)", "relative_intensity": 7, "raman_active": true, "kinetic_energy": "Ti 42%, O 34%, Fe 23%"}, {"frequency_cm-1": 301, "symmetry": "E2", "relative_intensity": null, "raman_active": true, "kinetic_energy": "Ti 41%, Fe 34%, O 25%"}, {"frequency_cm-1": 316, "symmetry": "E2", "relative_intensity": null, "raman_active": true, "kinetic_energy": "O 99%"}, {"frequency_cm-1": 318, "symmetry": "E1 (⊥ c)", "relative_intensity": 4, "raman_active": true, "kinetic_energy": "O 87%"}, {"frequency_cm-1": 335, "symmetry": "A1 (∥ c)", "relative_intensity": 38, "raman_active": true, "kinetic_energy": "Fe 39%, O 34%, Ti 26%"}, {"frequency_cm-1": 350, "symmetry": "E2", "relative_intensity": null, "raman_active": true, "kinetic_energy": "O 81%, Fe 19%", "motion": "stretches Fe–O"}, {"frequency_cm-1": 351, "symmetry": "A1 (∥ c)", "relative_intensity": 0, "raman_active": true, "kinetic_energy": "O 57%, Ti 24%, Fe 19%"}, {"frequency_cm-1": 358, "symmetry": "E1 (⊥ c)", "relative_intensity": 0, "raman_active": true, "kinetic_energy": "O 97%"}, {"frequency_cm-1": 370, "symmetry": "E2", "relative_intensity": null, "raman_active": true, "kinetic_energy": "O 97%"}, {"frequency_cm-1": 379, "symmetry": "E1 (⊥ c)", "relative_intensity": 0, "raman_active": true, "kinetic_energy": "O 87%", "motion": "stretches Fe–O"}, {"frequency_cm-1": 380, "symmetry": "B1", "relative_intensity": null, "raman_active": false, "kinetic_energy": "Fe 49%, O 28%, Ti 21%"}, {"frequency_cm-1": 403, "symmetry": "B1", "relative_intensity": null, "raman_active": false, "kinetic_energy": "O 92%"}, {"frequency_cm-1": 415, "symmetry": "E1 (⊥ c)", "relative_intensity": 1, "raman_active": true, "kinetic_energy": "O 91%"}, {"frequency_cm-1": 421, "symmetry": "E2", "relative_intensity": null, "raman_active": true, "kinetic_energy": "O 77%, Fe 21%"}, {"frequency_cm-1": 433, "symmetry": "E1 (⊥ c)", "relative_intensity": 7, "raman_active": true, "kinetic_energy": "O 77%"}, {"frequency_cm-1": 435, "symmetry": "E2", "relative_intensity": null, "raman_active": true, "kinetic_energy": "O 91%"}, {"frequency_cm-1": 437, "symmetry": "A1 (∥ c)", "relative_intensity": 5, "raman_active": true, "kinetic_energy": "O 66%, Ti 20%"}, {"frequency_cm-1": 443, "symmetry": "B1", "relative_intensity": null, "raman_active": false, "kinetic_energy": "O 68%, Fe 16%, Ti 16%"}, {"frequency_cm-1": 473, "symmetry": "A1 (∥ c)", "relative_intensity": 18, "raman_active": true, "kinetic_energy": "O 78%, Fe 21%"}, {"frequency_cm-1": 484, "symmetry": "E1 (⊥ c)", "relative_intensity": 15, "raman_active": true, "kinetic_energy": "O 86%", "motion": "stretches Fe–O"}, {"frequency_cm-1": 487, "symmetry": "E2", "relative_intensity": null, "raman_active": true, "kinetic_energy": "O 79%", "motion": "stretches Fe–O"}, {"frequency_cm-1": 527, "symmetry": "E2", "relative_intensity": null, "raman_active": true, "kinetic_energy": "O 88%", "motion": "stretches Ti–O and Fe–O"}, {"frequency_cm-1": 533, "symmetry": "E1 (⊥ c)", "relative_intensity": 86, "raman_active": true, "kinetic_energy": "O 82%", "motion": "stretches Ti–O and Fe–O"}, {"frequency_cm-1": 539, "symmetry": "B1", "relative_intensity": null, "raman_active": false, "kinetic_energy": "O 95%", "motion": "stretches Fe–O"}, {"frequency_cm-1": 543, "symmetry": "A1 (∥ c)", "relative_intensity": 1, "raman_active": true, "kinetic_energy": "O 95%", "motion": "stretches Fe–O"}, {"frequency_cm-1": 578, "symmetry": "B1", "relative_intensity": null, "raman_active": false, "kinetic_energy": "O 75%, Ti 16%", "motion": "stretches Ti–O"}, {"frequency_cm-1": 605, "symmetry": "A1 (∥ c)", "relative_intensity": 0, "raman_active": true, "kinetic_energy": "O 93%", "motion": "stretches Fe–O and Ti–O"}, {"frequency_cm-1": 609, "symmetry": "B1", "relative_intensity": null, "raman_active": false, "kinetic_energy": "O 89%", "motion": "stretches Fe–O"}, {"frequency_cm-1": 729, "symmetry": "A1 (∥ c)", "relative_intensity": 18, "raman_active": true, "kinetic_energy": "O 95%", "motion": "stretches Fe–O and Ti–O"}, {"frequency_cm-1": 767, "symmetry": "B1", "relative_intensity": null, "raman_active": false, "kinetic_energy": "O 92%", "motion": "stretches Ti–O and Fe–O"}]}, "ground_state": {"method": "r²SCAN+U", "program": "dft", "energy_above_hull_meV_per_atom": 10, "magnetic_order": "antiferromagnetic"}, "notes_on_the_results": {"notes": ["The second strongest line, at 533 cm⁻¹, is 86% as strong as the strongest, so a small error could make them change places.", "The Born charges, as means over directions and each element's atoms, are 2.87 for Ba, 4.68 for Fe, 5.20 for Ti and −2.57 for O. A line's dipole needn't follow from the mean Born charges, since their principal values run from 2.03 to 3.47 for Ba, from 3.68 to 5.67 for Fe, from 3.86 to 7.90 for Ti and from −5.30 to −1.26 for O."]}, "run_times": {"this_property": ["r²SCAN+U finite-difference Γ-point phonons with their ground state (30 atoms, 108 k-points, spin-polarised): 18 min on 16 vCPUs (AMD EPYC).", "r²SCAN+U single point with Berry-phase polarisation, 25 runs (30 atoms, 147 k-points, spin-polarised): 38 s to 2.5 min each on 16 vCPUs, summing to 31 min.", "HSE06 single point (30 atoms, 32 k-points, spin-polarised): 99 s on 16 vCPUs (AMD EPYC).", "HSE06 DFPT permittivity and Born charges with their ground state (30 atoms, 32 k-points, further k-points of its own for the field's response, spin-polarised): 27 min on 32 vCPUs (Intel Xeon).", "Together these used 28 vCPU-hours."]}}